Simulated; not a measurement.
{"formula": "Na2Ca3I8", "space_group": "C2/m", "property": "refractive index and optical absorption", "method": {"name": "r²SCAN+rVV10 by independent particles, moved to HSE06's gap, without excitons, local fields, phonons or spin–orbit coupling", "program": "dft", "known_error": "In our tests on 54 crystals with direct gaps over 1.2 eV, it missed the refractive index measured below the gap by 3% on average, while Abbe numbers were about a quarter too high, and absorption near the edge was often only half the measured."}, "notes": ["If p, d or f levels of I form a band edge, spin–orbit coupling mixes them, which can brighten a weak or forbidden transition, though not one that parity forbids.", "The onsets rest on HSE06's gap, which is too narrow in such halides, and leave out excitons, which lower a real edge and so take back part of that error. In our tests on five, that gap lay from 1.5 eV under the measured edge of absorption to 0.3 above it.", "The remaining notes are on the crystal's structure and ground state.", "The gap of a halide in r²SCAN+rVV10 is typically 25 to 35% too narrow, by our tests.", "With spin–orbit coupling a gap in r²SCAN+rVV10 is usually too narrow, so it needn't be nearer the real one than the gap without."], "caution": "Some of these results are doubtful; see the notes after them.", "structure": {"cell": {"a": 14.514, "b": 9.037, "c": 7.749, "beta": 91.28}, "sites": [["Na", "4i", 0.274, 0, 0.9816], ["Ca", "2a", 0, 0, 0], ["Ca", "4h", 0, 0.2548, 0.5], ["I", "4i", 0.1226, 0, 0.3357], ["I", "4i", 0.3758, 0, 0.64], ["I", "8j", 0.1256, 0.2373, 0.8347]], "relaxed_in": "r²SCAN+rVV10", "starting_structure": "a calculated one from the Alexandria database"}, "values": {"refractive_index_at_long_wavelengths": 1.88, "electronic_permittivity": 3.54, "refractive_index_at_589_nm": 1.93, "birefringence_at_long_wavelengths": 0.008, "birefringence_at_589_nm": 0.008, "abbe_number": 25, "onset_of_direct_absorption_at_1_per_μm_eV": 5.1, "onset_above_band_gap_eV": 0.22, "onset_of_direct_absorption_at_10_per_μm_eV": 5.41, "direct_absorption_at_589_nm_per_μm": 0, "efficiency_of_an_ideal_solar_cell_0.5_μm_thick_by_direct_absorption_percent": 0.0}, "ground_state": {"method": "r²SCAN+rVV10", "program": "dft", "energy_above_hull_meV_per_atom": 27, "magnetic_order": "none"}, "notes_on_the_results": {"notes": ["Every transition is moved up by 0.63 eV, which makes the least direct gap 4.89 eV, as in HSE06. That is also its band gap, to within 0.02 eV.", "The transition across r²SCAN+rVV10's least direct gap, at Γ, is weak: its Kane energy 2|p|²/m is 0.17 eV, as a mean over polarisations. The first transition at that point whose mean Kane energy is 1 eV or more lies 0.44 eV higher.", "The polarisations' onsets lie close together: their spread, from where one reaches 1 per μm to where all do, is 0.08 eV.", "Up to 12 eV, the mean ε₂, smoothed by 0.1 eV, has peaks of 5.2 at 6.1 eV and 6.9 at 7.6 eV.", "Spin–orbit coupling, which is left out, narrows the least direct gap by 0.33 eV, and may move the onsets by as much.", "The remaining notes are on the crystal's structure and ground state.", "The crystal's relaxation moved far from the starting structure."]}, "run_times": {"this_property": ["HSE06 single point with band energies (13 atoms, 12 k-points, bands at 5 k-points): 42 s on 16 vCPUs (Intel Xeon).", "r²SCAN+rVV10 single point with independent-particle optics (13 atoms, 36 k-points, 192 bands, k·p interpolation between the k-points): 3.8 min on 4 vCPUs (Intel Xeon).", "r²SCAN+rVV10 single point with independent-particle optics (13 atoms, 36 k-points, 1 k-point for the optics, 54 empty bands): 85 s on 4 vCPUs (Intel Xeon).", "Together these used 32 vCPU-minutes."]}}